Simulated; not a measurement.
{"formula": "Y8NTe3S3", "space_group": "R-3m", "property": "orbital make-up of the electronic states", "method": {"name": "r²SCAN+rVV10, with Löwdin's projections of the states", "program": "our DFT code", "known_error": "In our tests on 61 crystals, our DFT code and VASP agreed within 0.05 eV on a centre and 1 point on a share nine times in ten, but another choice of orbitals often changes a share by 10 to 60% of itself, and typically moves a centre by 0.1 eV, or by 0.3 for an early metal's d and 0.7 for a metal's p."}, "notes": ["Our DFT code projects the states on free atoms' orbitals, made orthogonal by Löwdin's method, and our own script averages over energy, so counts and shares are approximate.", "A shell's centre is the mean energy of the middle 80% of its filled states, over all its element's atoms, and its marks are the means around their 10% and 90% points. Its count includes its share of the bonds, so a formally empty shell has one too.", "What a shell has below the lowest energy that is counted, as in the 2s bands of N, O and F, is left out, so its count can be short.", "Energies are from the Fermi level, and states are counted down to −12 eV, or −17 for Te 5s. A shell may have gaps between its marks, so its centre is a mean and needn't be a level. Weight in a distant band can pull a mark far out, and the centre too.", "Densities of states are of both spins, and are converged to about 5%, except beside narrow peaks and in dips. Those at the Fermi level are averaged over about 0.1 eV, so beside a steep edge they take in its tail.", "The rest of the states lies in shells that aren't named, such as most elements' outer s, or in no orbital, as between the atoms. Most metals' empty p shells aren't projected on, so their neighbours' counts and shares take in part of that weight.", "The d shell of Y is wide enough to take in part of the neighbours' states, so its weight in the filled states and at the Fermi level can be too high.", "These states are calculated without spin–orbit coupling, which would split Te 5p."], "values": {"filled_shells": {"Y 4d": {"electrons_per_atom": 2.0, "centre_eV": -2.71, "lower_mark_eV": -5.8, "upper_mark_eV": -0.3}, "N 2p": {"electrons_per_atom": 4.1, "centre_eV": -4.01, "lower_mark_eV": -4.5, "upper_mark_eV": -3.8}, "Te 5s": {"electrons_per_atom": 1.6, "centre_eV": -12.51, "lower_mark_eV": -12.8, "upper_mark_eV": -12.0}, "Te 5p": {"electrons_per_atom": 4.5, "centre_eV": -4.1, "lower_mark_eV": -5.5, "upper_mark_eV": -2.7}, "S 3p": {"electrons_per_atom": 4.5, "centre_eV": -5.51, "lower_mark_eV": -6.3, "upper_mark_eV": -4.4}}, "states_at_the_fermi_level_per_eV_per_atom": 0.36, "mean_states_per_eV_per_atom_in_ranges_from_the_fermi_level": {"−1.5 to 0 eV": 0.4, "−0.3 to 0 eV": 0.42, "0 to 0.3 eV": 0.19, "0 to 1.5 eV": 0.54}, "shares_at_the_fermi_level_percent": {"Y 4d": 82, "S 3p": 3, "Te 5p": 3, "the rest": 13}, "states_at_the_fermi_level_per_eV_per_atom_of_its_element": {"Y 4d": 0.55, "N 2p": 0.022, "Te 5s": 0.004, "Te 5p": 0.046, "S 3p": 0.047}}, "structure": {"cell": {"a": 7.923, "c": 20.756}, "sites": [["Y", "6c", 0, 0, 0.2665], ["Y", "18h", 0.1519, 0.8481, 0.0645], ["N", "3a", 0, 0, 0], ["Te", "9d", 0.5, 0, 0.5], ["S", "9e", 0.5, 0, 0]], "relaxed_in": "r²SCAN+rVV10", "starting_structure": "a calculated one from the Alexandria database"}, "ground_state": {"method": "r²SCAN+rVV10", "program": "our DFT code", "energy_above_hull_meV_per_atom": 123, "magnetic_order": "none"}, "notes_on_the_results": {"notes": ["Within 1.5 eV of the Fermi level the density of states, per eV and atom and averaged over about 0.1 eV, is highest (0.87) at +1.45 eV. Within 1.5 eV of the Fermi level it is lowest (0.070) at the lower end of that range."]}, "run_times": {"this_property": ["Our DFT code, r²SCAN+rVV10 single point with density of states (15 atoms, 6×6×6 k-mesh, 10×10×10 k-mesh for the density of states): 56 s on 16 vCPUs (Intel Xeon)."]}}